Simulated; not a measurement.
{"formula": "Tl2YPaSe4", "space_group": "P2/m", "property": "magnetic ground state among collinear orders", "method": {"name": "r²SCAN+rVV10", "program": "dft", "known_error": "On compounds of Ce, Yb and the actinides in our tests, it told rightly whether a magnet has a net moment or is an antiferromagnet in 29 of 41, and gave moments to 30 of 43 that have no magnetic order. Its competing phases and elements may have used any of our builds. Put on one zero, their energies agreed within 0.13 meV per atom in nine of ten, but about one magnetic run in fifty ended in another state."}, "notes": ["The moments are spins alone, and a site's is that within a sphere whose radius is about 0.4 of its atom's shortest bond.", "The values with spin–orbit coupling rest on a further run, with no atom moved and the spins started along c. All the others leave it out.", "Few compounds of Pa have been made, so a missing competing phase is likelier than usual.", "A partly filled 5f shell has several states in r²SCAN, and a calculation can end in one that is up to 0.1 eV per atom above the lowest, with another gap and another ranking of the magnetic orders.", "The moments on protactinium are the spins alone, without the orbital moment, which opposes the spin and is usually as large or larger. The real moments on protactinium, and their order, may be quite different, or they may vanish.", "r²SCAN puts the filled 5f levels of protactinium too high and the empty ones too low, which can close a gap.", "r²SCAN+rVV10 can give a metal moments that are too large, or that the real one lacks, and can choose the wrong order."], "caution": "Some of these results are doubtful; see the notes after them.", "values": {"magnetic_order": "antiferromagnetic", "kind_of_order_is_decided_in_this_method": false, "net_moment_μB_per_formula_unit": 0.0, "site_moments_μB": {"Y": [0.07, -0.07], "Pa": [1.3, -1.3]}, "with_spin_orbit": {"sizes_of_spin_moments_μB": {"Pa": 1.16}}, "without_it_on_the_same_k_points": {"sizes_of_spin_moments_μB": {"Pa": 1.3}}, "list_of_orders": [{"order": "the ground state's order (spins opposed in none of the Pa–Pa pairs at 4.08 Å, none at 7.24 Å and all at 8.15 Å)", "energy_meV_per_magnetic_atom": -0.6}, {"order": "parallel spins", "energy_meV_per_magnetic_atom": 0}, {"order": "spins opposed in none of the Pa–Pa pairs at 4.08 Å, half at 7.24 Å and all at 8.15 Å", "energy_meV_per_magnetic_atom": 9.0}, {"order": "spins opposed in none of the Pa–Pa pairs at 4.08 Å, all at 7.24 Å and all at 8.15 Å", "energy_meV_per_magnetic_atom": 16.4}, {"order": "spins opposed in all of the Pa–Pa pairs at 4.08 Å, all at 7.24 Å and none at 8.15 Å", "energy_meV_per_magnetic_atom": 146}]}, "structure": {"cell": {"a": 7.244, "b": 4.079, "c": 8.151, "beta": 106.27}, "sites": [["Tl", "1a", 0, 0, 0], ["Tl", "1e", 0.5, 0.5, 0], ["Y", "1f", 0, 0.5, 0.5], ["Pa", "1g", 0.5, 0, 0.5], ["Se", "2m", 0.2332, 0, 0.7064], ["Se", "2n", 0.2577, 0.5, 0.2874]], "relaxed_in": "r²SCAN+rVV10", "starting_structure": "a calculated one from the Alexandria database"}, "ground_state": {"method": "r²SCAN+rVV10", "program": "dft", "energy_above_hull_meV_per_atom": 72}, "notes_on_the_results": {"notes": ["By their coarse meshes of k-points, the list's energies can be several meV off.", "The magnetic order is undecided, since the lowest states are too close to rank with confidence. One of them has a net moment of 2.0 μB per formula unit, and the values are for another. Spins are parallel out to 7.24 Å, and opposed in half of the Pa–Pa pairs at 8.15 Å and in none at 8.31 Å. The spins form alternating (001) layers, 7.8 Å apart.", "This is the lowest state found from ten collinear starts. The list's distances and energies, per Pa, are from rougher runs with fewer k-points, on the structure relaxed from parallel spins. With the two compared states relaxed and with the full k-points, this state lies 0.9 meV per Pa below parallel spins. The list leaves out further states, from +18.5 up.", "Spin–orbit coupling takes the ground state's density of states at the Fermi level from 0.23 to 0.36 per eV per atom."]}}